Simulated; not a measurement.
{"material": "Pb(001) on MgTiO₃(0001) (ilmenite structure)", "family": "metal films on oxides and halides", "design": {"metal": "Pb(001)", "substrate": "MgTiO3(0001)"}, "interface": "Pb(001) on MgTiO₃(0001) (ilmenite structure)", "metal_structure": "fcc", "model": "A clean film on a clean face, at 0 K. It is strained to a common cell with at least six of its atoms to a layer, and never to a smaller one or a multiple of that, even where the two lattices match, so it usually meets the face at many different sites. The work of adhesion is the work to part them, or twice the metal's surface energy if that is less. The contact angle follows from it by the Young–Dupré equation.", "method": "r²SCAN+rVV10 with PAW at 450 eV, in the DFT code. The learned potential PET-MAD searched for the face's reconstruction and the film's placing, and DFT relaxed the lowest that it found, with the ceramic's lower half held and the film's outer layers rigid. There is no dipole correction. Each material's crystal and surface energy, and an insulator's band edges, were calculated once beforehand, and aren't among this design's timed runs.", "check_against_measurements": {"summary": "The work of adhesion was compared with published wetting, mostly read at second hand (Harding 1970, Ogino 1973, Li 1992, Gladkikh 2015, and others). Nearly all is of liquid drops, whose works were divided by 0.78, the median ratio of the liquids' measured tensions to the calculated surface energies. On 46 pairs, changes were 0.73 J/m² off, against 0.84 for predicting none, but changes of substrate alone were no better than predicting none, and Fe, Co and Ni on silica came out about 1 J/m² too low. So the least change is supported only for a change of metal. A single contact angle, fitted to all pairs, does better, at 0.60. Pairs that reacted in the laboratory were left out, though some are allowed here, such as Ti on MgO. The angle was not scored, and the height and the barrier are unchecked. Three pairs that were found later, on Y₂O₃ and BaTiO₃, were missed by 0.4 to 0.6 J/m², and leave those figures nearly as they are. Only 16 of the listed crystals were compared, so the rest are unchecked, as are films of Sb, Bi and compounds.", "properties": {"work of adhesion": {"bar": "missed, with an error in a change of 0.73 J/m² where at most 0.45 was allowed, and 73% of signs right where 80% were needed", "least_change_taken_as_resolved": "0.8 J/m²"}}, "failed": {"a work of adhesion's change between two substrates": "an error in a change of 0.68 J/m², against a bar of 0.45 and 0.60 for predicting no change"}}, "warnings": ["There is no Hubbard U, and no spin unless the metal is a magnet, so electrons that pass to the oxide's cations are poorly described."], "work_of_adhesion_J_per_m2": 0.49, "work_to_part_J_per_m2": 0.49, "work_to_part_before_sides_relax_J_per_m2": 0.72, "work_to_part_by_PET_MAD_J_per_m2": 0.3, "given_back_as_sides_relax_J_per_m2": {"film": 0.09, "ceramic": 0.14}, "contact_angle_degrees": 87, "metal_surface_energy_J_per_m2": 0.47, "ceramic_surface_energy_mean_of_both_faces_J_per_m2": 1.4, "first_layer_above_highest_ceramic_atom_angstrom": 2.53, "first_layer_to_nearest_ceramic_atom": {"Pb–Mg": {"least_angstrom": 2.92, "mean_angstrom": 3.48, "film_atoms": 9, "film_atoms_near_the_least": 3, "near_means_within_angstrom": 0.35}, "Pb–O": {"least_angstrom": 2.62, "mean_angstrom": 3.34, "film_atoms": 9, "film_atoms_near_the_least": 2, "near_means_within_angstrom": 0.35}, "Pb–Ti": {"least_angstrom": 3.88, "mean_angstrom": 4.37, "film_atoms": 9, "film_atoms_near_the_least": 5, "near_means_within_angstrom": 0.35}}, "in_the_top_angstrom_of_a_cell_of_the_bare_face": "1 Mg and 3 O", "area_angstrom2": 110.1, "film_principal_strains": [0.018, -0.0204], "angle_as_laid_between_film_shortest_in_plane_bond_and_face_shortest_repeat_degrees": 16.1, "k_mesh": [5, 1, 1], "electron_barrier_with_HSE06_edges_eV": 1.99, "ceramic_HSE06_gap_on_its_mesh_eV": 5.34, "barrier_range_over_the_middle_atoms_eV": 0.74, "barrier_definition": "The bulk's HSE06 conduction edge, lined up on the electrostatic potential at the slab's middle atoms, less the slab's r²SCAN+rVV10 Fermi level. The range is the span of those atoms' line-ups. That span is between single sites of a thin, relaxed slab, and isn't the mean's error. In 173 test designs the innermost atoms alone moved the mean by at most about 0.25 eV.", "bulk_HSE06_and_r2SCAN_edges_seconds_on_16_CPUs": 20, "crystals": ["MgTiO₃ is indexed in R-3, with a = 5.043 Å, c = 13.833 Å, as DFT relaxed it. It started from the Crystallography Open Database's entry 9003758, which PET-MAD relaxed first."], "structure_relaxed_by_PET_MAD": {"cell_angstrom": [[5.043, 0.0, 0.0], [-2.522, 21.838, 0.0], [0.0, 0.0, 28.958]], "elements": ["Mg", "Mg", "Mg", "Mg", "Mg", "O", "O", "O", "O", "O", "O", "O", "O", "O", "O", "O", "O", "O", "O", "O", "Ti", "Ti", "Ti", "Ti", "Ti", "Ti", "Ti", "Ti", "Ti", "Ti", "O", "O", "O", "O", "O", "O", "O", "O", "O", "O", "O", "O", "O", "O", "O", "Mg", "Mg", "Mg", "Mg", "Mg", "Mg", "Mg", "Mg", "Mg", "Mg", "O", "O", "O", "O", "O", "O", "O", "O", "O", "O", "O", "O", "O", "O", "O", "Ti", "Ti", "Ti", "Ti", "Ti", "Ti", "Ti", "Ti", "Ti", "Ti", "O", "O", "O", "O", "O", "O", "O", "O", "O", "O", "O", "O", "O", "O", "O", "Mg", "Mg", "Mg", "Mg", "Mg", "Pb", "Pb", "Pb", "Pb", "Pb", "Pb", "Pb", "Pb", "Pb", "Pb", "Pb", "Pb", "Pb", "Pb", "Pb", "Pb", "Pb", "Pb", "Pb", "Pb", "Pb", "Pb", "Pb", "Pb", "Pb", "Pb", "Pb", "Pb", "Pb", "Pb", "Pb", "Pb", "Pb", "Pb", "Pb", "Pb"], "positions_angstrom": [[2.519, 18.924, 5.5], [2.519, 10.188, 5.5], [-0.003, 14.556, 5.5], [2.519, 1.453, 5.5], [-0.003, 5.821, 5.5], [-1.552, 20.513, 5.79], [3.491, 11.778, 5.79], [0.969, 16.145, 5.79], [3.491, 3.042, 5.79], [0.969, 7.41, 5.79], [0.657, 18.971, 5.789], [0.657, 10.236, 5.789], [3.179, 14.604, 5.789], [0.657, 1.501, 5.789], [3.179, 5.868, 5.789], [0.888, 21.655, 5.789], [0.888, 12.92, 5.789], [-1.633, 17.288, 5.789], [0.888, 4.185, 5.789], [3.41, 8.552, 5.789], [-0.002, 17.468, 6.62], [-0.002, 8.733, 6.62], [2.52, 13.101, 6.62], [2.52, 21.836, 6.62], [2.52, 4.366, 6.62], [-0.002, 20.381, 7.114], [-0.002, 11.646, 7.114], [2.52, 16.013, 7.114], [-0.002, 2.91, 7.114], [2.52, 7.278, 7.114], [-0.956, 21.764, 7.987], [-0.956, 13.029, 7.987], [1.566, 17.396, 7.987], [4.088, 4.294, 7.987], [1.566, 8.661, 7.987], [-0.721, 18.863, 7.987], [-0.721, 10.128, 7.987], [1.8, 14.495, 7.987], [4.322, 1.392, 7.987], [1.8, 5.76, 7.987], [1.673, 20.516, 7.987], [1.673, 11.781, 7.987], [-0.848, 16.149, 7.987], [1.673, 3.046, 7.987], [-0.848, 7.413, 7.987], [2.522, 18.926, 8.915], [2.522, 10.191, 8.915], [-0.0, 14.559, 8.915], [2.522, 1.456, 8.915], [-0.0, 5.824, 8.915], [-0.008, 17.461, 9.471], [0.01, 8.753, 9.48], [2.516, 13.113, 9.477], [-0.009, -0.02, 9.483], [2.517, 4.375, 9.367], [0.953, 19.016, 10.402], [0.96, 10.281, 10.424], [-1.565, 14.647, 10.43], [0.947, 1.55, 10.413], [3.427, 5.782, 10.56], [-1.825, 17.528, 10.422], [3.227, 8.764, 10.397], [0.702, 13.164, 10.426], [3.212, 0.115, 10.429], [0.845, 4.421, 10.558], [-1.668, 20.237, 10.407], [3.364, 11.49, 10.415], [0.845, 15.866, 10.433], [3.332, 2.915, 10.552], [0.829, 7.108, 10.441], [-0.009, 20.346, 11.29], [-0.011, 11.669, 11.297], [2.516, 16.013, 11.299], [0.036, 2.853, 11.356], [2.506, 7.351, 11.324], [2.514, 18.918, 11.781], [2.51, 10.242, 11.779], [-0.007, 14.575, 11.796], [2.524, 1.387, 11.82], [0.009, 5.873, 11.865], [1.552, 20.269, 12.583], [1.558, 11.538, 12.636], [-0.967, 15.9, 12.647], [1.545, 2.769, 12.652], [4.085, 7.215, 12.653], [-0.708, 21.79, 12.647], [-0.695, 13.062, 12.623], [1.837, 17.43, 12.626], [4.365, 4.35, 12.726], [1.826, 8.683, 12.588], [-0.88, 19.091, 12.584], [-0.903, 10.363, 12.603], [1.629, 14.72, 12.648], [4.173, 1.584, 12.65], [1.643, 5.978, 12.717], [-0.006, 17.482, 13.153], [0.004, 8.8, 13.197], [2.516, 13.111, 13.197], [2.506, 21.79, 13.235], [2.531, 4.354, 12.031], [2.457, 6.42, 15.198], [5.006, 3.741, 15.036], [2.538, 11.12, 15.958], [5.083, 8.725, 16.159], [2.531, 15.964, 15.627], [5.055, 13.473, 15.744], [2.528, 20.84, 16.169], [5.07, 18.384, 16.101], [5.077, 23.122, 15.762], [5.082, 6.024, 17.849], [2.564, 3.926, 17.659], [5.066, 11.188, 18.297], [2.562, 8.539, 18.263], [5.071, 15.852, 18.159], [2.546, 13.598, 18.206], [5.06, 20.912, 18.349], [2.552, 18.285, 18.276], [2.554, 23.481, 18.171], [2.515, 6.278, 20.981], [5.037, 3.851, 20.981], [2.515, 11.131, 20.981], [5.037, 8.704, 20.981], [2.515, 15.984, 20.981], [5.037, 13.557, 20.981], [2.515, 20.837, 20.981], [5.037, 18.41, 20.981], [5.037, 23.263, 20.981], [5.037, 6.278, 23.458], [2.515, 3.851, 23.458], [5.037, 11.131, 23.458], [2.515, 8.704, 23.458], [5.037, 15.984, 23.458], [2.515, 13.557, 23.458], [5.037, 20.837, 23.458], [2.515, 18.41, 23.458], [2.515, 23.263, 23.458]]}, "structure_relaxed_by_DFT": {"cell_angstrom": [[5.043, 0.0, 0.0], [-2.522, 21.838, 0.0], [0.0, 0.0, 28.958]], "elements": ["Mg", "Mg", "Mg", "Mg", "Mg", "O", "O", "O", "O", "O", "O", "O", "O", "O", "O", "O", "O", "O", "O", "O", "Ti", "Ti", "Ti", "Ti", "Ti", "Ti", "Ti", "Ti", "Ti", "Ti", "O", "O", "O", "O", "O", "O", "O", "O", "O", "O", "O", "O", "O", "O", "O", "Mg", "Mg", "Mg", "Mg", "Mg", "Mg", "Mg", "Mg", "Mg", "Mg", "O", "O", "O", "O", "O", "O", "O", "O", "O", "O", "O", "O", "O", "O", "O", "Ti", "Ti", "Ti", "Ti", "Ti", "Ti", "Ti", "Ti", "Ti", "Ti", "O", "O", "O", "O", "O", "O", "O", "O", "O", "O", "O", "O", "O", "O", "O", "Mg", "Mg", "Mg", "Mg", "Mg", "Pb", "Pb", "Pb", "Pb", "Pb", "Pb", "Pb", "Pb", "Pb", "Pb", "Pb", "Pb", "Pb", "Pb", "Pb", "Pb", "Pb", "Pb", "Pb", "Pb", "Pb", "Pb", "Pb", "Pb", "Pb", "Pb", "Pb", "Pb", "Pb", "Pb", "Pb", "Pb", "Pb", "Pb", "Pb", "Pb"], "positions_angstrom": [[2.519, 18.924, 5.5], [2.519, 10.188, 5.5], [-0.003, 14.556, 5.5], [2.519, 1.453, 5.5], [-0.003, 5.821, 5.5], [-1.552, 20.513, 5.79], [3.491, 11.778, 5.79], [0.969, 16.145, 5.79], [3.491, 3.042, 5.79], [0.969, 7.41, 5.79], [0.657, 18.971, 5.789], [0.657, 10.236, 5.789], [3.179, 14.604, 5.789], [0.657, 1.501, 5.789], [3.179, 5.868, 5.789], [0.888, 21.655, 5.789], [0.888, 12.92, 5.789], [-1.633, 17.288, 5.789], [0.888, 4.185, 5.789], [3.41, 8.552, 5.789], [-0.002, 17.468, 6.62], [-0.002, 8.733, 6.62], [2.52, 13.101, 6.62], [2.52, 21.836, 6.62], [2.52, 4.366, 6.62], [-0.002, 20.381, 7.114], [-0.002, 11.646, 7.114], [2.52, 16.013, 7.114], [-0.002, 2.91, 7.114], [2.52, 7.278, 7.114], [-0.956, 21.764, 7.987], [-0.956, 13.029, 7.987], [1.566, 17.396, 7.987], [4.088, 4.294, 7.987], [1.566, 8.661, 7.987], [-0.721, 18.863, 7.987], [-0.721, 10.128, 7.987], [1.8, 14.495, 7.987], [4.322, 1.392, 7.987], [1.8, 5.76, 7.987], [1.673, 20.516, 7.987], [1.673, 11.781, 7.987], [-0.848, 16.149, 7.987], [1.673, 3.046, 7.987], [-0.848, 7.413, 7.987], [2.522, 18.926, 8.915], [2.522, 10.191, 8.915], [0.0, 14.559, 8.915], [2.522, 1.456, 8.915], [0.0, 5.824, 8.915], [-0.004, 17.461, 9.486], [0.014, 8.746, 9.496], [2.52, 13.111, 9.49], [-0.004, -0.017, 9.497], [2.521, 4.373, 9.374], [0.961, 19.018, 10.382], [0.963, 10.286, 10.407], [-1.559, 14.651, 10.409], [0.955, 1.554, 10.404], [3.439, 5.784, 10.544], [-1.825, 17.527, 10.401], [3.226, 8.768, 10.383], [0.7, 13.166, 10.404], [3.214, 0.106, 10.409], [0.85, 4.42, 10.554], [-1.66, 20.233, 10.391], [3.373, 11.489, 10.394], [0.855, 15.863, 10.412], [3.346, 2.907, 10.539], [0.843, 7.107, 10.43], [-0.002, 20.345, 11.287], [-0.005, 11.668, 11.294], [2.523, 16.013, 11.297], [0.045, 2.852, 11.381], [2.511, 7.349, 11.329], [2.521, 18.916, 11.771], [2.518, 10.243, 11.767], [0.001, 14.575, 11.782], [2.532, 1.387, 11.807], [0.012, 5.859, 11.864], [1.561, 20.267, 12.568], [1.562, 11.547, 12.61], [-0.958, 15.904, 12.622], [1.568, 2.764, 12.643], [4.093, 7.216, 12.628], [-0.694, 21.78, 12.627], [-0.694, 13.067, 12.605], [1.839, 17.428, 12.608], [4.375, 4.342, 12.717], [1.837, 8.696, 12.579], [-0.871, 19.084, 12.572], [-0.895, 10.372, 12.591], [1.638, 14.714, 12.624], [4.186, 1.574, 12.625], [1.653, 5.985, 12.702], [0.003, 17.476, 13.157], [0.009, 8.798, 13.168], [2.522, 13.112, 13.194], [2.521, 21.788, 13.212], [2.54, 4.354, 12.036], [2.395, 6.356, 15.283], [4.98, 3.785, 15.203], [2.497, 11.153, 15.895], [5.096, 8.646, 16.086], [2.55, 15.927, 15.683], [5.011, 13.496, 15.722], [2.499, 20.837, 16.066], [5.079, 18.393, 16.067], [5.072, 23.232, 15.686], [5.083, 6.05, 17.962], [2.562, 3.908, 17.844], [5.026, 11.15, 18.138], [2.576, 8.547, 18.12], [5.079, 15.88, 18.124], [2.516, 13.562, 18.178], [5.059, 21.023, 18.175], [2.558, 18.321, 18.15], [2.558, 23.456, 18.082], [2.522, 6.266, 20.739], [5.043, 3.84, 20.739], [2.522, 11.119, 20.739], [5.043, 8.693, 20.739], [2.522, 15.972, 20.739], [5.043, 13.546, 20.739], [2.522, 20.825, 20.739], [5.043, 18.399, 20.739], [5.043, 23.252, 20.739], [5.043, 6.266, 23.216], [2.522, 3.84, 23.216], [5.043, 11.119, 23.216], [2.522, 8.693, 23.216], [5.043, 15.972, 23.216], [2.522, 13.546, 23.216], [5.043, 20.825, 23.216], [2.522, 18.399, 23.216], [2.522, 23.252, 23.216]]}, "notes_on_the_results": {"warnings": ["The ceramic's top, from which the height is taken, is at its highest Mg, and 0.31 Å above the bare face's. Of the atoms in its outer 1 Å, 4 of 5 Mg have risen by 0.26 to 0.31 Å, 1 of 15 O has risen by 0.11 Å and 1 of 5 Mg has sunk by 0.86 Å. The rest have kept their heights within 0.1 Å."]}, "run_times": ["search of a film's placings with PET-MAD (136 atoms): 163 s on 16 vCPUs (AMD EPYC).", "r²SCAN+rVV10 relaxation of a slab, 5 runs (36 to 136 atoms): 37 to 217 s each on 16 vCPUs (AMD EPYC).", "r²SCAN+rVV10 levels of a slab (136 atoms): 118 s on 16 vCPUs (AMD EPYC)."]}